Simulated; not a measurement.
{"reaction": "Ga(dmp) → Ga + dmp", "what": "Loss of dmp from (3-dimethylaminopropyl)gallium as a radical, in the gas", "ligands": {"dmp": "3-dimethylaminopropyl"}, "about": "Each species is calculated as one uncharged molecule in vacuum, in its lowest form found, whatever its form in a real solid, liquid or vapour. Molecules are chosen to fill series, and some have never been made.", "series": ["Loss of dmp from M(dmp) as a radical, in the gas", "Loss of X from GaX as a radical, in the gas"], "method": {"program": "The DFT code, in Gaussian basis sets, with all electrons and scalar relativity (X2C).", "structures": "Shapes, conformers and spins were searched with the learned potential OrbMol-v2. The lowest few of each spin were then relaxed in PBE0-D3(BJ), which also gave the harmonic vibrations. That used x2c-TZVPPall on C and H, and the energies' basis on other atoms.", "energies": "Single points on those structures, each with a search for lower electronic states, in x2c-TZVPPall (quadruple zeta from K on) with added diffuse functions, and with no counterpoise correction. Open shells are unrestricted, and so is a singlet where that lowers it. Each species has the spin that is lowest in ωB97M-V, which is the main method. ωB97M(2) is a double hybrid.", "CCSD(T)": "On restricted Hartree–Fock orbitals, in x2c-TZVPPall, plus MP2's change on going to x2c-QZVPPall with added diffuse functions. Hf to Hg instead have cc-pwCVTZ-PP and cc-pwCVQZ-PP, with core potentials. The valence is correlated, with any shells just under it, and the rest is frozen. It isn't extrapolated to a complete basis.", "thermal_terms": "An ideal gas at 1 bar, of rigid rotors with PBE0-D3(BJ)'s unscaled harmonic vibrations. The entropy of modes under about 100 cm⁻¹ is damped by Grimme's formula. Only one conformer counts, so entropies and free energies of floppy molecules are rough. All the methods share these terms, and the spin–orbit shift.", "charges_and_bond_orders": "Intrinsic charges and spin populations come from the DFT code's own form of intrinsic atomic orbitals, and bond orders are Wiberg–Mayer indices in similar orbitals.", "spin_orbit_coupling": "Only degenerate radicals' first-order lowering is counted, from their PBE0 orbitals, or for a free atom from the DFT code's built-in PBE atom."}, "check_against_measurements": "This reaction counts as unchecked, as the check had too few cases like it. On 36 measured main-group bond enthalpies (nearly all to H, halogens or alkyls, and none of them to Ga or In), ωB97M-V is off by a mean of 10 kJ/mol (3.1%), and passes the marks that were set beforehand.", "check_of_the_search": "Of 139 random reactions that were searched again, with 2.5 times the effort and other random starts, 0 of 263 species and 2 of 32 saddles came out over 4 kJ/mol lower. The largest fall in a barrier was 41 kJ/mol (13%). The reaction enthalpies moved by a mean of 0.1 kJ/mol (0.04%). That leaves out 1 whose repeat hadn't ended.", "products_less_reactants": {"enthalpy_at_298_K_kJ_per_mol": {"ωB97M-V": 286.1, "PBE0-D3(BJ)": 280.8, "r²SCAN-D4": 275.3, "ωB97M(2)": 295.2, "CCSD(T)": 292.5}, "agreement": "The 5 values agree on its sign. They span 20 kJ/mol, or 7% of ωB97M-V's.", "its_parts_kJ_per_mol": {"ωB97M-V electronic energy": 299.5, "spin–orbit shift": -7.1, "PBE0-D3(BJ) zero-point energy": -10.5, "heating to 298 K": 4.3}, "PBE0-D3(BJ)_entropy_at_298_K_J_per_mol_K": 146, "ωB97M-V_Gibbs_energy_at_1_bar_kJ_per_mol": {"298 K": 243, "500 K": 212, "700 K": 181}, "D3(BJ)_dispersion's_part_of_PBE0's_value_kJ_per_mol": 13.1}, "the_broken_bond_in_PBE0-D3(BJ)": {"ligand": "dmp", "binds": "by 2 of its 2 possible donor atoms", "distances_Å": {"Ga–C": 2.073, "Ga–N": 2.368}, "sum_of_those_bonds'_orders": 1.2, "ligand's_intrinsic_charge_e": -0.17, "ligand's_Bader_charge_e": -0.47, "electronic_energy_to_part_the_unrelaxed_fragments_kJ_per_mol": 337, "their_relaxation_afterwards_kJ_per_mol": {"the rest": 0, "the ligand": -44}}, "ceilings_on_the_rate": {"method": "A rough ceiling, as no path was searched: the equilibrium constant, times the rate at which the two products would rejoin if every collision of hard spheres 5 Å across did so, and at most kT/h. A barrier to rejoining, a change of spin or the need to line up makes the real rate lower, perhaps by powers of ten. It's the forward rate alone, in the high-pressure limit, so a small molecule at a reactor's pressure can be far slower, and a surface far faster. The rates aren't checked against measurements, and an error of 10 kJ/mol changes one 8-fold at 300 °C. The methods share their entropies, whose error can be tenfold too, and isn't in the spread.", "200 °C": {"log10_of_the_rate_per_s": {"ωB97M-V": -14.1, "PBE0-D3(BJ)": -13.5, "r²SCAN-D4": -12.9, "ωB97M(2)": -15.1, "CCSD(T)": -14.8}, "spread_across_methods_in_powers_of_ten": 2.2, "in_ωB97M-V": {"set_by": "the products' parting", "ΔH_kJ_per_mol": 288, "log10_of_the_prefactor_of_exp(−ΔH/RT)_per_s": 17.7}}, "300 °C": {"log10_of_the_rate_per_s": {"ωB97M-V": -8.6, "PBE0-D3(BJ)": -8.1, "r²SCAN-D4": -7.6, "ωB97M(2)": -9.4, "CCSD(T)": -9.2}, "spread_across_methods_in_powers_of_ten": 1.8, "in_ωB97M-V": {"set_by": "the products' parting", "ΔH_kJ_per_mol": 289, "log10_of_the_prefactor_of_exp(−ΔH/RT)_per_s": 17.7}}, "400 °C": {"log10_of_the_rate_per_s": {"ωB97M-V": -4.7, "PBE0-D3(BJ)": -4.3, "r²SCAN-D4": -3.8, "ωB97M(2)": -5.4, "CCSD(T)": -5.2}, "spread_across_methods_in_powers_of_ten": 1.5, "in_ωB97M-V": {"set_by": "the products' parting", "ΔH_kJ_per_mol": 289, "log10_of_the_prefactor_of_exp(−ΔH/RT)_per_s": 17.8}}}, "species": [{"species": "Ga(dmp)", "name": "(3-dimethylaminopropyl)gallium", "formula": "C5H12GaN", "spin": "singlet", "spins_tried": ["singlet", "triplet"], "starts_relaxed": {"by the learned potential": 30, "by DFT, until clearly higher": 2}, "in_PBE0-D3(BJ)": {"bonds_to_the_centre": [{"ligand": "dmp", "count": 1, "binds": "by 2 of its 2 possible donor atoms", "distances_Å": {"Ga–C": 2.073, "Ga–N": 2.368}, "sum_of_those_bonds'_orders": 1.2, "ligand's_intrinsic_charge_e": -0.17}], "angles_degrees": {"C–Ga–N": [80]}, "centre's_charge_e": {"intrinsic": 0.17, "Bader": 0.47}, "dipole_moment_D": 3.41, "highest_filled_level_eV": -4.73, "orbital_gap_eV": 3.98, "zero_point_energy_kJ_per_mol": 437.1, "entropy_at_298_K_J_per_mol_K": 392, "strongest_harmonic_infrared_bands_[cm⁻¹,km/mol]": [[417, 40], [2992, 85], [2998, 93], [3016, 100], [3079, 70]], "atoms_Å": "Ga 0.000 0.000 0.000; C -1.183 1.552 0.700; C -0.559 2.259 1.896; C 0.074 1.242 2.829; N 1.008 0.371 2.111; C 2.240 1.062 1.767; C 1.297 -0.843 2.853; H -2.121 1.063 1.004; H -1.453 2.255 -0.093; H 0.199 2.975 1.563; H -1.276 2.849 2.481; H -0.713 0.600 3.236; H 0.578 1.721 3.682; H 2.781 1.390 2.666; H 2.025 1.939 1.156; H 2.882 0.395 1.191; H 0.370 -1.382 3.055; H 1.791 -0.626 3.811; H 1.947 -1.489 2.262"}}, {"species": "Ga", "name": "gallium atom", "formula": "Ga", "spin": "doublet", "⟨S²⟩_in_ωB97M-V": 0.753, "spins_tried": ["doublet", "quartet"], "in_PBE0-D3(BJ)": {"centre's_intrinsic_spin_population": 1.0, "dipole_moment_D": 0.0, "highest_filled_level_eV": -3.76, "orbital_gap_eV": 1.87, "zero_point_energy_kJ_per_mol": 0.0, "entropy_at_298_K_J_per_mol_K": 169, "atoms_Å": "Ga 0.000 0.000 0.000"}}, {"species": "dmp", "name": "3-dimethylaminopropyl radical", "formula": "C5H12N", "smiles": "[CH2]CCN(C)C", "spin": "doublet", "⟨S²⟩_in_ωB97M-V": 0.753}], "run_times": ["search over shapes, conformers and spins, with the learned potential OrbMol-v2, 2 runs (18 to 19 atoms): 28 to 68 s each on 4 vCPUs (AMD EPYC).", "PBE0-D3(BJ) relaxations and vibrations, in the DFT code, 2 runs (18 to 19 atoms): 72 to 206 s each on 8 vCPUs (AMD EPYC).", "single points in four functionals, with PBE0's charges and bond orders, in the DFT code, 2 runs (18 to 19 atoms): 45 to 224 s each on 8 vCPUs (AMD EPYC).", "PBE0-D3(BJ) relaxations and vibrations, in the DFT code (1 atoms): 8 s on 4 vCPUs (AMD EPYC).", "single points in four functionals, with PBE0's charges and bond orders, in the DFT code (1 atoms): 12 s on 4 vCPUs (AMD EPYC).", "CCSD(T) in a triple-zeta basis, and MP2 in a quadruple-zeta one, in the DFT code, 2 runs (18 to 19 atoms): 338 to 506 s each on 16 vCPUs (AMD EPYC).", "CCSD(T) in a triple-zeta basis, and MP2 in a quadruple-zeta one, in the DFT code (1 atoms): 7 s on 4 vCPUs (AMD EPYC).", "PBE0-D3(BJ) single points of the two unrelaxed fragments, in the DFT code (1 atoms): 8 s on 4 vCPUs (AMD EPYC)."]}